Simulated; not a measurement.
{"formula": "As2Se2S", "space_group": "C2/m", "property": "point defect", "of": {"defect": "interstitial H"}, "method": {"name": "r²SCAN+rVV10 supercell at one k-point, searched from several starting structures in PBEsol, corrected for its size, and set against HSE06's band edges", "program": "VASP 6.6.1, with our DFT code for the band edges and the permittivity, and pydefect 0.10.1 for the correction", "known_error": "Hydrogen's levels were 0.07 eV from measured ones on average in eight semiconductors; formation energies were 0.5 eV off for Schottky and Frenkel pairs, nearly all in halides, and a like calculation of neutral oxygen vacancies was 0.8 eV off."}, "notes": ["Charges from +1 to −1 were calculated, in a supercell of 50 atoms whose images lie 9.5 Å apart. There, at one mean-value k-point, away from Γ, VASP relaxed eleven defect structures with PBEsol, and then, with r²SCAN+rVV10, the best at each charge that the defect held. A relaxation stops, often at its first step in the second functional, once it is predicted to gain under 4 meV more in the first or 8 meV in the second, and that gain is counted. One that runs out of steps may have up to 50 meV left. The size correction (after Kumagai and Oba) uses a static permittivity of 11 to 180 by axis.", "H₂ is taken as no richer than at 1000 K and 1 bar, and all else is at 0 K. Steam and hydrogen's other gaseous compounds are counted only as solids at 0 K, so in a crystal that hydrogen reduces easily the true formation energy is higher.", "Only its likeliest places were calculated, so a lower one may have been missed. Only the nearest neighbours are listed, so longer bonds may be left out."], "caution": "The crystal's structure or ground state is in some doubt; see the notes after the results.", "structure": {"cell": {"a": 13.73, "b": 3.672, "c": 9.455, "beta": 95.85}, "sites": [["As", "4i", 0.1076, 0, 0.4223], ["As", "4i", 0.2938, 0, 0.8689], ["Se", "4i", 0.2672, 0, 0.3302], ["Se", "4i", 0.4758, 0, 0.7204], ["S", "4i", 0.1431, 0, 0.9568]], "relaxed_in": "r²SCAN+rVV10", "starting_structure": "a calculated one, made by putting other elements into a structure from the Materials Project or the Crystallography Open Database and relaxing it with the learned potential PET-OMat"}, "values": {"host_band_gap_eV": 1.11, "stable_charges": [1, -1], "transition_levels": [{"charges": "+1/-1", "above_valence_band_eV": 0.83, "below_conduction_band_eV": 0.27}], "formation_energy_with_fermi_level_at_valence_band_top_eV": {"+1": 0.54, "0": 1.63, "-1": 2.21}, "formation_energy_with_fermi_level_in_mid_gap_eV": 1.09, "growth_for_these_energies": {"favours_the_defect": "most", "chemical_potentials_from_elements_at_0_K_eV": {"H": -0.71}, "in_equilibrium_with": ["H₂ gas at 1000 K and 1 bar"]}, "capture_of_a_carrier": {"charge_before": -1, "captures": "hole", "zero_phonon_line_eV": 0.58, "relaxation_energy_eV": 0.48, "mean_phonon_energy_meV": null, "huang_rhys_factor": null, "classical_barrier_to_nonradiative_capture_eV": null, "emission_peak_if_radiative_eV": null, "emission_width_at_300_K_eV": null}}, "ground_state": {"method": "r²SCAN+rVV10", "program": "our DFT code", "energy_above_hull_meV_per_atom": 36, "magnetic_order": "none"}, "notes_on_the_results": {"notes": ["Aligned by the mean electrostatic potential, HSE06's valence-band top lies 0.15 eV below r²SCAN+rVV10's, and its conduction-band bottom 0.18 eV above r²SCAN+rVV10's, whose gap is 0.77 eV with the supercell's settings. Unless it is said below, a deep level stays put while those edges move, so its depth changes by that edge's shift.", "The level (+1/−1) takes more than one electron at once (negative U), and there the charge 0 lies 0.26 eV higher.", "At a charge of +1, it has 1 S at 1.37 Å. At a charge of −1, it has 2 As at 1.63 to 1.83 Å.", "At a charge of −1 the defect can capture a hole from the valence-band top, which frees 0.58 eV. The atoms then rearrange, by 11.5 amu^½ Å in mass-weighted distance, and give 0.48 eV to phonons, so the emission peaks at 0.10 eV. Of that relaxation, 0.04 eV is the correction for the cell's size, mostly for the ions' polarisation beyond it. The motion and its forces are only those within the cell. An atom moves by 1.5 Å or more, so that distance is too long if a like site lies nearer. By the forces that set off that motion, the phonons' mean energy is 9 meV, and so the Huang–Rhys factor is 56. That makes the band 0.15 eV wide at half its height in the cold, and 0.37 eV at 300 K. The two states' parabolas cross 0.00 eV up, which is the classical barrier to capture without light. Any error in HSE06's gap passes into these energies. This capture is at the level (0/−1), 0.58 eV above the valence-band top and 0.53 eV below the conduction-band bottom. That isn't among the levels above, since the state at a charge of 0 misses being stable by 0.26 eV where it comes nearest. In that state, with one unpaired electron and 52% of the atoms' spin on two As, it has 1 S at 1.43 Å. One pair of parabolas doesn't describe so long a move, so the phonons' energy, the Huang–Rhys factor and the barrier can't be trusted. By these energies so much of what the capture frees goes to phonons that it would hardly give light, so its peak and width are only for information. In our tests in GaN, this method's emission peaks were 0.15 to 0.9 eV too low.", "The remaining notes are on the crystal's structure and ground state.", "Another structure of this formula, one from our own calculations in space group P1, whose strongest bonds, judged by their lengths, form layers, lies 34 meV per atom below the crystal.", "At its size, the gap in r²SCAN+rVV10 is typically 20 to 40% too narrow, by our tests, and can be under half the real one."]}, "run_times": {"this_property": ["Our DFT code, r²SCAN single point, 2 runs (10 atoms): 9 s (40 k-points) and 16 s (160 k-points) on 4 vCPUs (AMD EPYC).", "Our DFT code, r²SCAN single point with band energies (10 atoms, 108 k-points, bands at 159 k-points): 14 s on 16 vCPUs (AMD EPYC).", "Our DFT code, r²SCAN single point with band energies, 4 runs (10 atoms): from 14 s (108 k-points, bands at 20 k-points) to 19 s (96 k-points, bands at 4 k-points) on 4 vCPUs (AMD EPYC), summing to 66 s.", "Our DFT code, HSE06 single point with band energies (10 atoms, 81 k-points, bands at 10 k-points): 3.9 min on 16 vCPUs (AMD EPYC).", "Our DFT code, r²SCAN DFPT Γ-point phonons, permittivity and Born charges with their ground state (10 atoms, 108 k-points, 525-point k-mesh for the density and further k-points of its own for the field's response): 4.3 min on 16 vCPUs (AMD EPYC).", "Our DFT code, r²SCAN DFPT Γ-point phonons with their ground state (10 atoms, 432 k-points): 2.0 min on 16 vCPUs (AMD EPYC).", "pydefect, finite-size charge corrections, 12 runs: 2 to 4 s each on 4 vCPUs (AMD EPYC), summing to 39 s.", "Its runs, timed or not, include those on the perfect crystal, and any on an element, but not those behind its hull of competing phases."]}}